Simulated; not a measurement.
{"formula": "CoRh2S4", "space_group": "Fd-3m", "property": "vacancy", "of": {"defect": "Co vacancy", "charge": 0}, "method": {"name": "r²SCAN supercell, relaxed in a fixed cell", "program": "dft", "known_error": "In 25 pure metals the vacancy's energy was 0.3 eV from the measured one on average and up to 1.1 eV off, and five vacancies other than O's in compounds with a gap were 0.2 to 1.1 eV too low; no alloy or metallic compound was checked, and of magnetic compounds only two oxides, whose O vacancies were 0.3 and 0.9 eV too high."}, "notes": ["It is in an antiferromagnetic supercell of 84 atoms that repeats every 12.0 Å.", "In the compound the chemical potential of Co is at most its element's, and wherever it is lower, the vacancy costs less by as much.", "This functional tends to spread holes that may really be localised, with a distortion and a deep level, and no starting structure was made to localise a single one.", "Only the neutral defect was calculated, though in a crystal with a gap a charged one may cost less.", "The remaining notes are on the crystal's structure and ground state.", "r²SCAN's large moments can open a gap in a chalcogenide or pnictide of Fe, Co or Ni that is really a metal, as FeSe is, though a real gap may also be over twice as wide.", "r²SCAN can choose the wrong magnetic order, or give one to a crystal that really has none."], "caution": "Some of these results are doubtful; see the notes after them.", "values": {"formation_energy_with_its_atom_put_in_its_element_eV": 1.86, "the_same_with_no_atom_moved_eV": 1.94, "element_as": "ferromagnetic fcc Co (space group Fm-3m, lower in r²SCAN than its usual form)", "change_of_net_moment_muB": null}, "structure": {"origin_choice": 2, "cell": {"a": 9.822}, "sites": [["Co", "8a", 0.125, 0.125, 0.125], ["Rh", "16d", 0.5, 0.5, 0.5], ["S", "32e", 0.2589, 0.2589, 0.2589]], "relaxed_in": "r²SCAN", "starting_structure": "a calculated one from the Materials Project"}, "ground_state": {"method": "r²SCAN", "program": "dft", "energy_above_hull_meV_per_atom": 0, "magnetic_order": "antiferromagnetic"}, "notes_on_the_results": {"notes": ["Relaxing moves the nearest atoms: 4 S by 0.04 Å outwards.", "It has a net moment of 2.03 μB. This cell's electrons don't divide between the spins in whole numbers, as a lone defect's would, so its moment is unsure. The crystal's gap in r²SCAN is 0.47 eV, and the vacancy leaves 2.0 holes in the valence band or near it. Electrons or holes crowd the band of so small a cell, and an estimate of that, 0.13 eV, has been taken off the energy. Even so, the vacancy's energy can lie 0.5 eV from a lone one's.", "A learned potential (PET-OMat) gave DFT its first guess, and found no other low minimum by pushing the atoms around this vacancy. A further starting structure for DFT had a new bond between two of the vacancy's anions. That gave no clearly lower form."]}, "run_times": {"this_property": ["The learned potential PET-OMat, relaxations of a supercell with a vacancy (83 atoms, 1 defect position): 52 s on 16 vCPUs (AMD EPYC).", "r²SCAN relaxation in a fixed cell, 2 runs (83 atoms, 8 k-points, spin-polarised): 7 s (4 steps) and 9 s (8 steps) on one H100 GPU.", "r²SCAN relaxation in a fixed cell (84 atoms, 8 k-points, spin-polarised, 4 steps): 53 s on 16 vCPUs (AMD EPYC).", "r²SCAN single point, 2 runs (83 atoms, 8 k-points, spin-polarised): 54 s to 2.5 min each on 16 vCPUs.", "r²SCAN single point, 3 runs (spin-polarised): from 42 s (14 atoms, 48 k-points) to 3.4 min (83 atoms, 8 k-points) on 4 vCPUs (Intel Xeon), summing to 6.0 min.", "r²SCAN single point (83 atoms, 3×3×3 k-mesh, spin-polarised): 8 s on one H100 GPU.", "Together these used 1.8 vCPU-hours and 23 s of an H100.", "Its runs, timed or not, include those on the perfect crystal, but not any shared ones behind its element's energy."]}}